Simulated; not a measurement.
{"formula": "Sr3Mn2O5Cl2", "space_group": "I4/mmm", "property": "band gap", "method": {"name": "HSE06, without phonons or spin–orbit coupling", "program": "dft", "known_error": "In our tests HSE06 and r²SCAN disagreed on which magnets are half-metals, as on Co₂MnSi and Co₂FeSi, and we have no test of one spin's gap against measurement."}, "notes": ["HSE06 exaggerates a metal's splitting of the spins, and can make a half-metal of one that really has no such gap, or no moments.", "The calculation keeps the crystal's symmetry, so it could miss a gap that needs orbitals or charges to order, or atoms to pair.", "The remaining notes are on the crystal's structure and ground state.", "r²SCAN+U can choose the wrong magnetic order, or give one to a crystal that really has none."], "caution": "The crystal's structure or ground state is in some doubt; see the notes after the results.", "structure": {"cell": {"a": 3.955, "c": 23.821}, "sites": [["Sr", "2a", 0, 0, 0], ["Sr", "4e", 0, 0, 0.1553], ["Mn", "4e", 0, 0, 0.4195], ["O", "2b", 0, 0, 0.5], ["O", "8g", 0, 0.5, 0.0887], ["Cl", "4e", 0, 0, 0.2963]], "relaxed_in": "r²SCAN+U (U = 1.7 eV on Mn)", "starting_structure": "a guess, made by putting other elements into another crystal's structure, and relaxing or resizing it with learned potentials"}, "values": {"band_gap_eV": 0.0, "gap_of_one_spin_eV": 4.84, "sizes_of_the_largest_moments_within_atomic_spheres_μB": {"Mn": 3.43}}, "ground_state": {"method": "r²SCAN+U", "program": "dft", "energy_above_hull_meV_per_atom": 1, "band_gap_eV": 0.0, "magnetic_order": "ferromagnetic", "kind_of_order_is_decided_in_this_method": false}, "notes_on_the_results": {"notes": ["It is a half-metal in HSE06: the minority spin has a gap of 4.84 eV, with the Fermi level about 2.3 eV above the gap's lower edge.", "In r²SCAN+U it is a half-metal too.", "The remaining notes are on the crystal's structure and ground state.", "The magnetic order is undecided, since the lowest states are too close to rank with confidence.", "The Mn ions lie on a symmetry axis and, by a rough count from the net moment, may have their d level partly filled, and no run started from a Jahn–Teller distortion that alternates from ion to ion. So r²SCAN+U could have missed a gap that needs such a distortion, or an order of the orbitals or charges.", "The crystal comes out as a metal with its U, which suits insulators: a U favours moments, and an order of charges or orbitals that would open a gap can be missed."]}, "run_times": {"this_property": ["HSE06 single point with band energies (12 atoms, 147 k-points, bands at 5 k-points, spin-polarised): 93 s on 16 vCPUs (Intel Xeon).", "HSE06 single point with band energies (12 atoms, 147 k-points, bands at 5 k-points, spin-polarised): 52 s on 32 vCPUs (Intel Xeon).", "PBEsol+U single point, 2 runs (12 atoms, 25 k-points, spin-polarised): 8 to 9 s each on 4 vCPUs (Intel Xeon).", "PBEsol+U search for the lowest filling of the orbitals (12 atoms, 25 k-points, spin-polarised, light settings): 7 s on 4 vCPUs (Intel Xeon).", "Together these used 54 vCPU-minutes."]}}